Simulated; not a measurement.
{"formula": "C12H15IO6", "space_group": "P2_1", "property": "electric field gradients and quadrupole couplings", "method": {"name": "r²SCAN+rVV10", "program": "dft", "known_error": "In our tests on 74 crystals, 83 quadrupole couplings of various elements lay typically 10% from the measured ones, and within 25% four times in five, though small ones can be far off."}, "notes": ["The gradients are for atoms at rest. Vzz is the tensor's principal value of largest size. A coupling is the size of eQVzz/h, for the isotope's tabulated quadrupole moment Q (Stone, IAEA, INDC(NDS)-0833, 2021). A site's number counts its element's sites in the structure's order.", "Spin–orbit coupling is left out, which can move the gradients at and beside I. In our tests it moved some heavy elements' by next to nothing, and Bi's in Bi₂Se₃ by over half.", "Our tests had no ²H. Where water or a CH₃, NH₃ or NH₄ group turns, a measured coupling is an average, and can be far smaller.", "The remaining notes are on the crystal's structure and ground state.", "In a crystal of molecules, the gap in r²SCAN+rVV10 was typically 35 to 45% narrower than by G₀W₀ in our tests."], "caution": "Some of these results are doubtful; see the notes after them.", "values": {"sites": {"C1": {"Vzz_1e21_V_per_m2": -3.86, "asymmetry": 0.75}, "C2": {"Vzz_1e21_V_per_m2": 3.5, "asymmetry": 0.23}, "C3": {"Vzz_1e21_V_per_m2": 1.99, "asymmetry": 0.42}, "C4": {"Vzz_1e21_V_per_m2": -3.2, "asymmetry": 0.43}, "C5": {"Vzz_1e21_V_per_m2": 3.09, "asymmetry": 0.11}, "C6": {"Vzz_1e21_V_per_m2": 4.12, "asymmetry": 0.18}, "C7": {"Vzz_1e21_V_per_m2": -2.52, "asymmetry": 0.84}, "C8": {"Vzz_1e21_V_per_m2": 2.48, "asymmetry": 0.2}, "C9": {"Vzz_1e21_V_per_m2": 3.82, "asymmetry": 0.13}, "C10": {"Vzz_1e21_V_per_m2": 3.52, "asymmetry": 0.21}, "C11": {"Vzz_1e21_V_per_m2": 2.77, "asymmetry": 0.24}, "C12": {"Vzz_1e21_V_per_m2": 3.96, "asymmetry": 0.28}, "H1": {"Vzz_1e21_V_per_m2": 2.87, "asymmetry": 0.08, "isotope": "2H", "quadrupole_coupling_size_MHz": 0.198, "highest_NQR_line_MHz": 0.153}, "H2": {"Vzz_1e21_V_per_m2": 2.43, "asymmetry": 0.04, "isotope": "2H", "quadrupole_coupling_size_MHz": 0.168, "highest_NQR_line_MHz": 0.128}, "H3": {"Vzz_1e21_V_per_m2": 2.61, "asymmetry": 0.06, "isotope": "2H", "quadrupole_coupling_size_MHz": 0.18, "highest_NQR_line_MHz": 0.138}, "H4": {"Vzz_1e21_V_per_m2": 3.19, "asymmetry": 0.19, "isotope": "2H", "quadrupole_coupling_size_MHz": 0.221, "highest_NQR_line_MHz": 0.176}, "H5": {"Vzz_1e21_V_per_m2": 2.86, "asymmetry": 0.05, "isotope": "2H", "quadrupole_coupling_size_MHz": 0.198, "highest_NQR_line_MHz": 0.151}, "H6": {"Vzz_1e21_V_per_m2": 3.48, "asymmetry": 0.14, "isotope": "2H", "quadrupole_coupling_size_MHz": 0.24, "highest_NQR_line_MHz": 0.189}, "H7": {"Vzz_1e21_V_per_m2": 2.58, "asymmetry": 0.1, "isotope": "2H", "quadrupole_coupling_size_MHz": 0.178, "highest_NQR_line_MHz": 0.138}, "H8": {"Vzz_1e21_V_per_m2": 2.53, "asymmetry": 0.05, "isotope": "2H", "quadrupole_coupling_size_MHz": 0.175, "highest_NQR_line_MHz": 0.133}, "H9": {"Vzz_1e21_V_per_m2": 2.94, "asymmetry": 0.07, "isotope": "2H", "quadrupole_coupling_size_MHz": 0.203, "highest_NQR_line_MHz": 0.156}, "H10": {"Vzz_1e21_V_per_m2": 2.63, "asymmetry": 0.06, "isotope": "2H", "quadrupole_coupling_size_MHz": 0.182, "highest_NQR_line_MHz": 0.139}, "H11": {"Vzz_1e21_V_per_m2": 3.77, "asymmetry": 0.12, "isotope": "2H", "quadrupole_coupling_size_MHz": 0.26, "highest_NQR_line_MHz": 0.203}, "H12": {"Vzz_1e21_V_per_m2": 2.59, "asymmetry": 0.04, "isotope": "2H", "quadrupole_coupling_size_MHz": 0.179, "highest_NQR_line_MHz": 0.136}, "H13": {"Vzz_1e21_V_per_m2": 3.89, "asymmetry": 0.16, "isotope": "2H", "quadrupole_coupling_size_MHz": 0.269, "highest_NQR_line_MHz": 0.212}, "H14": {"Vzz_1e21_V_per_m2": 2.85, "asymmetry": 0.07, "isotope": "2H", "quadrupole_coupling_size_MHz": 0.197, "highest_NQR_line_MHz": 0.151}, "H15": {"Vzz_1e21_V_per_m2": 2.68, "asymmetry": 0.09, "isotope": "2H", "quadrupole_coupling_size_MHz": 0.186, "highest_NQR_line_MHz": 0.143}, "O1": {"Vzz_1e21_V_per_m2": 17.6, "asymmetry": 0.65, "isotope": "17O", "quadrupole_coupling_size_MHz": 10.9, "highest_NQR_line_MHz": 3.05}, "O2": {"Vzz_1e21_V_per_m2": -16.5, "asymmetry": 0.91, "isotope": "17O", "quadrupole_coupling_size_MHz": 10.2, "highest_NQR_line_MHz": 2.74}, "O3": {"Vzz_1e21_V_per_m2": -18.8, "asymmetry": 0.88, "isotope": "17O", "quadrupole_coupling_size_MHz": 11.6, "highest_NQR_line_MHz": 3.14}, "O4": {"Vzz_1e21_V_per_m2": -15.7, "asymmetry": 0.94, "isotope": "17O", "quadrupole_coupling_size_MHz": 9.7, "highest_NQR_line_MHz": 2.59}, "O5": {"Vzz_1e21_V_per_m2": -16.3, "asymmetry": 0.97, "isotope": "17O", "quadrupole_coupling_size_MHz": 10.1, "highest_NQR_line_MHz": 2.69}, "O6": {"Vzz_1e21_V_per_m2": -17.3, "asymmetry": 0.84, "isotope": "17O", "quadrupole_coupling_size_MHz": 10.7, "highest_NQR_line_MHz": 2.91}, "I": {"Vzz_1e21_V_per_m2": 112, "asymmetry": 0.13, "Vzz_axis": "towards a neighbouring C", "isotope": "127I", "quadrupole_coupling_size_MHz": 1857, "highest_NQR_line_MHz": 555}}}, "structure": {"cell": {"a": 9.933, "b": 4.555, "c": 14.04, "beta": 106.77}, "sites": [["C", "2a", 0.0485, 0, 0.2844], ["C", "2a", 0.0565, 0.9971, 0.3948], ["C", "2a", 0.08, 0.519, 0.9253], ["C", "2a", 0.1282, 0.3413, 0.8614], ["C", "2a", 0.1566, 0.5387, 0.0251], ["C", "2a", 0.1869, 0.1592, 0.4534], ["C", "2a", 0.2531, 0.1835, 0.8988], ["C", "2a", 0.2799, 0.3803, 0.0618], ["C", "2a", 0.2965, 0.0446, 0.3202], ["C", "2a", 0.3179, 0.0378, 0.432], ["C", "2a", 0.3285, 0.2014, 0.9985], ["C", "2a", 0.4154, 0.8982, 0.2902], ["H", "2a", 0.0173, 0.1406, 0.1019], ["H", "2a", 0.0281, 0.224, 0.254], ["H", "2a", 0.0625, 0.7671, 0.4183], ["H", "2a", 0.1272, 0.4635, 0.5855], ["H", "2a", 0.1192, 0.6796, 0.0741], ["H", "2a", 0.1576, 0.9797, 0.5757], ["H", "2a", 0.1779, 0.3904, 0.4317], ["H", "2a", 0.2849, 0.2754, 0.2959], ["H", "2a", 0.3402, 0.3986, 0.1393], ["H", "2a", 0.3946, 0.9114, 0.2094], ["H", "2a", 0.3857, 0.7376, 0.5369], ["H", "2a", 0.4066, 0.1797, 0.4687], ["H", "2a", 0.3805, 0.3935, 0.6525], ["H", "2a", 0.4256, 0.0793, 0.0262], ["H", "2a", 0.4196, 0.6672, 0.3119], ["O", "2a", 0.0615, 0.3104, 0.7622], ["O", "2a", 0.0646, 0.6278, 0.5891], ["O", "2a", 0.1728, 0.8839, 0.2687], ["O", "2a", 0.2043, 0.1527, 0.5584], ["O", "2a", 0.3444, 0.7439, 0.4652], ["O", "2a", 0.4544, 0.539, 0.6605], ["I", "2a", 0.3311, 0.9316, 0.8018]], "relaxed_in": "r²SCAN+rVV10", "starting_structure": "a measured one from the Crystallography Open Database"}, "ground_state": {"method": "r²SCAN+rVV10", "program": "dft", "energy_above_hull_meV_per_atom": 236, "magnetic_order": "none"}, "notes_on_the_results": {"notes": ["Among the atoms of I, Vzz lies along 2 different directions.", "By Löwdin's projections, I's p orbital along the axis of Vzz holds 1.09 electrons, and the two across it 1.94 each on average. These counts move charge from anions to cations, so they compare only between sites with like neighbours, and to about 0.03 electron. In our tests such counts followed large changes of a gradient, but not always those of about 10%.", "Where the asymmetry is near 1, Vzz's sign and axis say little.", "The remaining notes are on the crystal's structure and ground state.", "Its volume ends 6% smaller than in the measured structure from which it began. The calculation leaves out thermal and zero-point expansion."]}, "run_times": {"this_property": ["r²SCAN+rVV10 single point with electric field gradients (68 atoms, 60 k-points): 14 s on 16 vCPUs (AMD EPYC).", "r²SCAN+rVV10 single point (68 atoms, 60 k-points): 38 s on 16 vCPUs (AMD EPYC).", "Together these used 14 vCPU-minutes."]}}